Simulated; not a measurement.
{"formula": "Cs3BiO3", "space_group": "P2_13", "property": "Raman spectrum", "method": {"name": "harmonic modes at Γ, from force constants by displacements in r²SCAN+rVV10, and Born charges and Raman tensors by perturbation theory in r²SCAN, with Placzek's formula for a powder's areas at 532 nm and 300 K, off resonance", "program": "The DFT code, with our own scripts for the modes, their symmetries and their areas", "known_error": "In our tests on 40 insulators, half of 110 measured Raman lines were met within 1.4%, and nine in ten within 7%; the line of largest area was the one that is measured strongest in 8 of 10 crystals (whose spectra we took from memory), and no efficiency was set against a measured one."}, "notes": ["Strongest means of largest area. Widths aren't calculated, and a narrow line may stand taller.", "Only a few kinds of bond are examined in naming a mode's motion, so it may also stretch others.", "The vibrations are calculated without spin–orbit coupling, which can shift them with such heavy atoms.", "Stability away from Γ wasn't calculated.", "The remaining notes are on the crystal's structure and ground state.", "Without spin–orbit coupling, a wide gap in r²SCAN+rVV10 of an oxide of Bi is typically within about 10% of the measured edge of absorption."], "caution": "Some of these results are doubtful; see the notes after them.", "structure": {"cell": {"a": 9.126}, "sites": [["Cs", "4a", 0.0289, 0.0289, 0.0289], ["Cs", "4a", 0.532, 0.532, 0.532], ["Cs", "4a", 0.7716, 0.7716, 0.7716], ["Bi", "4a", 0.2607, 0.2607, 0.2607], ["O", "12b", 0.0385, 0.255, 0.2979]], "relaxed_in": "r²SCAN+rVV10", "starting_structure": "a calculated one from the Materials Project"}, "values": {"lines_allowed_by_symmetry": 34, "strongest_line_cm-1": 512, "strongest_line_percent_of_area": 32, "strongest_line_efficiency_1e-9_per_cm_per_sr": 200, "total_efficiency_1e-9_per_cm_per_sr": 620, "lines": [{"frequency_cm-1": 36, "symmetry": "E", "area_percent_of_strongest": null, "kinetic_energy_and_motion": "Cs 55%, Bi 39%"}, {"frequency_cm-1": 43, "symmetry": "T", "area_percent_of_strongest": null, "kinetic_energy_and_motion": "Cs 56%, Bi 35%"}, {"frequency_cm-1": 47, "symmetry": "A", "area_percent_of_strongest": null, "kinetic_energy_and_motion": "Cs 69%, Bi 25%"}, {"frequency_cm-1": 48, "symmetry": "T", "area_percent_of_strongest": null, "kinetic_energy_and_motion": "Cs 60%, Bi 35%"}, {"frequency_cm-1": 51, "symmetry": "E", "area_percent_of_strongest": 30, "kinetic_energy_and_motion": "Cs 70%, Bi 23%"}, {"frequency_cm-1": 51, "symmetry": "T", "area_percent_of_strongest": 1, "kinetic_energy_and_motion": "Cs 65%, Bi 28%"}, {"frequency_cm-1": 52, "symmetry": "A", "area_percent_of_strongest": 3, "kinetic_energy_and_motion": "Cs 73%, Bi 22%"}, {"frequency_cm-1": 58, "symmetry": "T", "area_percent_of_strongest": 3, "kinetic_energy_and_motion": "Cs 92%"}, {"frequency_cm-1": 63, "symmetry": "T", "area_percent_of_strongest": 5, "kinetic_energy_and_motion": "Cs 94%"}, {"frequency_cm-1": 63, "symmetry": "E", "area_percent_of_strongest": 8, "kinetic_energy_and_motion": "Cs 90%"}, {"frequency_cm-1": 71, "symmetry": "A", "area_percent_of_strongest": "<1", "kinetic_energy_and_motion": "Cs 88%"}, {"frequency_cm-1": 71, "symmetry": "T", "area_percent_of_strongest": "<1", "kinetic_energy_and_motion": "Cs 94%"}, {"frequency_cm-1": 73, "symmetry": "T", "area_percent_of_strongest": 4, "kinetic_energy_and_motion": "Cs 75%, Bi 21%"}, {"frequency_cm-1": 82, "symmetry": "T", "area_percent_of_strongest": 14, "kinetic_energy_and_motion": "Cs 74%, Bi 23%"}, {"frequency_cm-1": 84, "symmetry": "T", "area_percent_of_strongest": 2, "kinetic_energy_and_motion": "Cs 77%, Bi 21%"}, {"frequency_cm-1": 95, "symmetry": "T", "area_percent_of_strongest": "<1", "kinetic_energy_and_motion": "Cs 64%, Bi 31%"}, {"frequency_cm-1": 97, "symmetry": "E", "area_percent_of_strongest": 1, "kinetic_energy_and_motion": "Cs 77%, Bi 19%"}, {"frequency_cm-1": 100, "symmetry": "A", "area_percent_of_strongest": 10, "kinetic_energy_and_motion": "Cs 67%, Bi 25%"}, {"frequency_cm-1": 102, "symmetry": "T", "area_percent_of_strongest": 1, "kinetic_energy_and_motion": "Cs 68%, Bi 25%"}, {"frequency_cm-1": 135, "symmetry": "T", "area_percent_of_strongest": 5, "kinetic_energy_and_motion": "O 89%; turns BiO₃ groups"}, {"frequency_cm-1": 142, "symmetry": "E", "area_percent_of_strongest": 7, "kinetic_energy_and_motion": "O 92%; turns BiO₃ groups"}, {"frequency_cm-1": 145, "symmetry": "A", "area_percent_of_strongest": 4, "kinetic_energy_and_motion": "O 96%; turns BiO₃ groups"}, {"frequency_cm-1": 146, "symmetry": "T", "area_percent_of_strongest": "<1", "kinetic_energy_and_motion": "O 93%; turns BiO₃ groups"}, {"frequency_cm-1": 159, "symmetry": "T", "area_percent_of_strongest": 7, "kinetic_energy_and_motion": "O 93%; turns BiO₃ groups"}, {"frequency_cm-1": 246, "symmetry": "E", "area_percent_of_strongest": 1, "kinetic_energy_and_motion": "O 96%; bends BiO₃ groups"}, {"frequency_cm-1": 247, "symmetry": "T", "area_percent_of_strongest": 12, "kinetic_energy_and_motion": "O 96%; bends BiO₃ groups"}, {"frequency_cm-1": 259, "symmetry": "A", "area_percent_of_strongest": "<1", "kinetic_energy_and_motion": "O 89%; bends BiO₃ groups"}, {"frequency_cm-1": 283, "symmetry": "T", "area_percent_of_strongest": 15, "kinetic_energy_and_motion": "O 96%; bends BiO₃ groups"}, {"frequency_cm-1": 285, "symmetry": "T", "area_percent_of_strongest": "<1", "kinetic_energy_and_motion": "O 94%; bends BiO₃ groups"}, {"frequency_cm-1": 512, "symmetry": "E", "area_percent_of_strongest": 100, "kinetic_energy_and_motion": "O 92%; stretches Bi–O antisymmetrically"}, {"frequency_cm-1": 521, "symmetry": "T", "area_percent_of_strongest": "<1", "kinetic_energy_and_motion": "O 92%; stretches Bi–O antisymmetrically"}, {"frequency_cm-1": 535, "symmetry": "T", "area_percent_of_strongest": "<1", "kinetic_energy_and_motion": "O 93%; stretches Bi–O antisymmetrically"}, {"frequency_cm-1": 596, "symmetry": "A", "area_percent_of_strongest": 72, "kinetic_energy_and_motion": "O 95%; stretches Bi–O symmetrically"}, {"frequency_cm-1": 599, "symmetry": "T", "area_percent_of_strongest": 3, "kinetic_energy_and_motion": "O 95%; stretches Bi–O symmetrically"}], "optical_modes_by_where_symmetry_allows_them": {"Raman": "7A + 7E", "Raman and infrared": "20T"}, "mean_electronic_permittivity": 3.38}, "ground_state": {"method": "r²SCAN+rVV10", "program": "dft", "energy_above_hull_meV_per_atom": 0, "magnetic_order": "none"}, "notes_on_the_results": {"notes": ["Its lines under 50 cm⁻¹ aren't counted among the strongest, in the shares or in the efficiencies. They lie close to the laser's own line, and their areas go nearly as the inverse square of an unsure frequency. As calculated, and in percent of the strongest line above 50 cm⁻¹, those areas are under 1 at 36, under 1 at 43, under 1 at 47 and 2 at 48 cm⁻¹.", "The line at 596 cm⁻¹ is 72% as strong as the strongest, so the calculation's error could make them change places.", "For the three strongest lines above 50 cm⁻¹, the sites with at least 15% of the kinetic energy are: O (92%) in the E line at 512 cm⁻¹; O (95%) in the A line at 596 cm⁻¹; Cs1 (28%), Cs3 (25%), Bi (23%) and Cs2 (18%) in the E line at 51 cm⁻¹. An element's sites are numbered in the structure's order.", "Polar modes are given at their transverse frequencies, with only the Raman area that is scattered within about 15 cm⁻¹ of those. Their longitudinal and oblique waves scatter at other frequencies, up to 607 cm⁻¹, and are left out of the lines, the total and the shares.", "The remaining notes are on the crystal's structure and ground state.", "Learned potentials relaxed some other structures of this formula and put them higher, and DFT didn't calculate them, so one may still be lower."]}, "run_times": {"this_property": ["r²SCAN+rVV10 finite-difference Γ-point phonons with their ground state (28 atoms, 3×3×3 k-mesh): 2.9 min on 16 vCPUs (AMD EPYC).", "r²SCAN DFPT permittivity and Born charges with their ground state (28 atoms, 3×3×3 k-mesh, further k-points of its own for the field's response): 28 s on 16 vCPUs (AMD EPYC).", "r²SCAN DFPT Raman tensors and χ⁽²⁾ with their ground state (28 atoms, 2×2×2 k-mesh, further k-points of its own for the field's response): 3.0 min on 16 vCPUs (Intel Xeon).", "Together these used 1.7 vCPU-hours."]}}